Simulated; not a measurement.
{"formula": "EuS", "space_group": "Fm-3m", "property": "relaxed structure and ground state", "method": {"name": "RPBE", "program": "dft", "in_general": "The crystal is relaxed with density functional theory in a plane-wave PAW code, using RPBE, a GGA functional, with spin. DFT starts from a learned potential's guess (PET-MAD or PET-OMat) where that lies near the starting structure, and from the starting structure too where the guess goes far. A few collinear magnetic orders are tried wherever a moment survives, and the relaxation keeps the starting symmetry unless such an order lowers it. All this is at 0 K, for perfectly ordered crystals, without zero-point energy, spin–orbit coupling, a Hubbard U or long-range dispersion forces.", "caveats": ["The ground state's runs didn't search the filling of the open d or f shell, so a state of lower energy, perhaps with a gap, may have been missed."]}, "notes": ["Eu's 4f electrons are in the valence. Functionals often place such levels poorly, and we haven't tested RPBE on them."], "structure": {"cell": {"a": 5.949}, "sites": [["Eu", "4a", 0, 0, 0], ["S", "4b", 0.5, 0.5, 0.5]], "relaxed_in": "RPBE", "starting_structure": "a measured one from the Crystallography Open Database", "before_relaxation": {"space_group": "Fm-3m", "cell": {"a": 5.969}, "sites": [["Eu", "4a", 0, 0, 0], ["S", "4b", 0.5, 0.5, 0.5]]}}, "values": {"volume_Å3_per_atom": 26.31, "density_g_per_cm3": 5.81, "formation_energy_eV_per_atom": -2.078, "band_gap_eV": 0.0, "magnetic_order": "ferromagnetic", "net_spin_moment_μB_per_formula_unit": 7.0, "largest_atomic_spin_moment_μB": 6.77}, "measured": ["Measured at an unlisted temperature: a = 5.969 Å (Nowacki, Zeitschrift für Kristallographie, 1938; COD 8104348). Cells that old were often given in kX units, and so may be 0.2% too short. The relaxed volume is 1.0% smaller."], "notes_on_the_results": {"notes": ["Relaxed EuS: space group Fm-3m, 2 atoms in the primitive cell, 26.31 Å³ per atom, 5.81 g/cm³", "Neighbours: Eu has 6 S at 2.97 Å [EuS₆ octahedron]. S has 6 Eu at 2.97 Å.", "Formation energy: −2.078 eV per atom, from hcp Eu (space group P6_3/mmc, ferromagnetic in RPBE; RPBE puts this form 24 meV per atom lower than bcc Eu) and orthorhombic S₈ (space group Fddd).", "Magnetism: ferromagnetic, with a net moment of 7.00 μB per formula unit (μ₀M = 1.550 T). The pairs that S bridges at over 140° are Eu–S–Eu at 5.95 Å (180°). The moments within atomic spheres, whose radii are about 0.4 of each atom's shortest bond and so grow with it, are Eu 6.77, S −0.07 μB.", "This is the lowest state found from five collinear starts. On the structure relaxed from parallel spins, rougher runs with fewer k-points give the states these energies in meV per Eu, by the share of Eu–Eu pairs that are opposed: parallel, 0; 1/4 at 4.21 Å and half at 5.95 Å, +18.2; 2/3 at 4.21 Å and none at 5.95 Å, +30; half at 4.21 Å and all at 5.95 Å, +34. With each relaxed and with the full k-points, the best other state of short period lies 29 meV per Eu higher. An order that turns over less often, as with two layers up and two down, or unevenly, as with one spin in four, lies closer to parallel spins, at +17.9 meV per Eu with the full k-points, but isn't counted as the best other state. The list leaves out further states, from +36 up.", "Band gap (RPBE): none, so it is a metal. The density of states at the Fermi level, averaged over about 0.1 eV, is 0.38 per eV per atom. Its spin polarisation is 93%, in favour of the majority spin. It is on the verge of being a half-metal, and isn't counted as one: the minority spin has a gap of 2.64 eV, with the Fermi level within 0.05 eV of its upper edge."]}, "run_times": {"this_calculation": ["RPBE single point, 6 runs (spin-polarised): from 4 s (2 atoms, 6×6×6 k-mesh) to 43 s (8 atoms, 256 k-points, light settings) on 4 vCPUs (Intel Xeon), summing to 2.0 min.", "RPBE single point (8 atoms, 1,024 k-points, spin-polarised): 41 s on 16 vCPUs (Intel Xeon).", "RPBE relaxation, 2 runs (2 atoms, spin-polarised): 32 s (12×12×12 k-mesh, 5 steps) and 55 s (16×16×16 k-mesh, 4 steps) on 4 vCPUs (Intel Xeon).", "RPBE relaxation (4 atoms, 1,936 k-points, spin-polarised, 4 steps): 2.3 min on 16 vCPUs (Intel Xeon).", "RPBE single point with band energies, 2 runs (2 atoms, 16×16×16 k-mesh, spin-polarised): 17 s (bands at 5 k-points) and 22 s (bands at 145 k-points) on 4 vCPUs (Intel Xeon).", "Together these used 65 vCPU-minutes."]}}